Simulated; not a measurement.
{"formula": "HeSiO2", "space_group": "R-3c", "property": "electric field gradients and quadrupole couplings", "method": {"name": "r²SCAN", "program": "dft", "known_error": "In our tests on 74 crystals, 83 quadrupole couplings of various elements lay typically 10% from the measured ones, and within 25% four times in five, though small ones can be far off."}, "notes": ["The gradients are for atoms at rest. Vzz is the tensor's principal value of largest size. A coupling is the size of eQVzz/h, for the isotope's tabulated quadrupole moment Q (Stone, IAEA, INDC(NDS)-0833, 2021). A site's number counts its element's sites in the structure's order.", "The remaining notes are on the crystal's structure and ground state.", "The gap in r²SCAN is typically 20 to 30% too narrow, by our tests."], "structure": {"cell": {"a": 5.164, "c": 25.705}, "sites": [["He", "12c", 0, 0, 0.1825], ["Si", "12c", 0, 0, 0.0624], ["O", "6b", 0, 0, 0], ["O", "18e", 0.4479, 0, 0.25]], "relaxed_in": "r²SCAN", "starting_structure": "a calculated one from the Materials Project"}, "values": {"sites": {"He": {"Vzz_1e21_V_per_m2": 0.007, "asymmetry": 0.0}, "Si": {"Vzz_1e21_V_per_m2": -0.029, "asymmetry": 0.0}, "O1": {"Vzz_1e21_V_per_m2": 10.3, "asymmetry": 0.0, "Vzz_axis": "along c (towards a neighbouring Si)", "isotope": "17O", "quadrupole_coupling_size_MHz": 6.37, "highest_NQR_line_MHz": 1.91}, "O2": {"Vzz_1e21_V_per_m2": 10.0, "asymmetry": 0.07, "Vzz_axis": "towards a neighbouring Si", "isotope": "17O", "quadrupole_coupling_size_MHz": 6.19, "highest_NQR_line_MHz": 1.85}}}, "ground_state": {"method": "r²SCAN", "program": "dft", "energy_above_hull_meV_per_atom": 19, "magnetic_order": "none"}, "notes_on_the_results": {"notes": ["By Löwdin's projections, O1's p orbital along the axis of Vzz holds 1.59 electrons, and the two across it 1.83 each on average; O2's p orbital along the axis of Vzz holds 1.59 electrons, and the two across it 1.83 each on average. These counts move charge from anions to cations, so they compare only between sites with like neighbours, and to about 0.03 electron. In our tests such counts followed large changes of a gradient, but not always those of about 10%."]}, "run_times": {"this_property": ["r²SCAN single point with electric field gradients (16 atoms, 196 k-points): 13 s on 4 vCPUs (Intel Xeon).", "r²SCAN single point (16 atoms, 196 k-points): 16 s on 4 vCPUs (Intel Xeon).", "Together these used 1.9 vCPU-minutes."]}}